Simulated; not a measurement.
{"formula": "K4YAc3O8", "space_group": "R-3m", "property": "refractive index and optical absorption", "method": {"name": "r²SCAN by independent particles, moved to HSE06's gap, without excitons, local fields, phonons or spin–orbit coupling", "program": "dft", "known_error": "In our tests on 54 crystals with direct gaps over 1.2 eV, it missed the refractive index measured below the gap by 3% on average, while Abbe numbers were about a quarter too high, and absorption near the edge was often only half the measured."}, "notes": ["The remaining notes are on the crystal's structure and ground state.", "The gap in r²SCAN is typically 20 to 30% too narrow, by our tests.", "With spin–orbit coupling a gap in r²SCAN is usually too narrow, so it needn't be nearer the real one than the gap without."], "caution": "Some of these results are doubtful; see the notes after them.", "values": {"refractive_index_at_long_wavelengths": 1.83, "electronic_permittivity": 3.34, "refractive_index_at_589_nm": 1.86, "refractive_index_at_589_nm_by_polarisation": {"across c": 1.89, "along c": 1.8}, "birefringence_at_long_wavelengths": 0.076, "birefringence_at_589_nm": 0.083, "abbe_number": 36, "onset_of_direct_absorption_at_1_per_μm_eV": 4.82, "onset_above_band_gap_eV": 0.38, "onset_of_direct_absorption_at_10_per_μm_eV": 5.38, "direct_absorption_at_589_nm_per_μm": 0, "efficiency_of_an_ideal_solar_cell_0.5_μm_thick_by_direct_absorption_percent": 0.0}, "structure": {"cell": {"a": 7.511, "c": 18.76}, "sites": [["K", "3a", 0, 0, 0], ["K", "9e", 0.5, 0, 0], ["Y", "3b", 0, 0, 0.5], ["Ac", "9d", 0.5, 0, 0.5], ["O", "6c", 0, 0, 0.2335], ["O", "18h", 0.1568, 0.8432, 0.5641]], "relaxed_in": "r²SCAN", "starting_structure": "a calculated one from the Alexandria database"}, "ground_state": {"method": "r²SCAN", "program": "dft", "energy_above_hull_meV_per_atom": 30, "magnetic_order": "none"}, "notes_on_the_results": {"notes": ["Every transition is moved up by 0.84 eV, which makes the least direct gap 4.44 eV, as in HSE06. That is also its band gap. The calculated cell is nearly 4 copies of a smaller one, whose bands it folds together, so the least direct gap here may be an indirect gap of that smaller cell.", "The transition across r²SCAN's least direct gap, at Γ in this cell's folded zone, is weak: its Kane energy 2|p|²/m is 0.34 eV, as a mean over polarisations (0.51 across c and 0.00 along c). That is summed over the 2 transitions within about 0.03 eV of the lowest. The first transition at that point whose mean Kane energy is 1 eV or more lies 0.56 eV higher.", "Direct absorption that is under 1 per μm, but can still matter in a thick piece, begins at the least direct gap of 4.44 eV.", "Some polarisation reaches 1 per μm at 4.75 eV, and at 5.07 eV all of them do, a spread of 0.33 eV. By axis, it is first reached at 4.75 eV across c and 5.07 eV along c.", "Up to 11 eV, the mean ε₂, smoothed by 0.1 eV, has peaks of 3.8 at 8.7 eV and 4.0 at 10.2 eV.", "Spin–orbit coupling, which is left out, narrows the band gap by 0.30 eV, and may move the onsets by as much.", "The onsets share the error of HSE06's gap. In our tests on crystals other than halides to which it gave 4 to 6 eV, HSE06 missed 14 measured band gaps by 0.4 eV on average, nearly always too narrow, and 28 edges of absorption by as much, either way."]}, "run_times": {"this_property": ["HSE06 single point with band energies (16 atoms, 16 k-points, bands at 2 k-points): 36 s on 16 vCPUs (Intel Xeon).", "r²SCAN single point with independent-particle optics, 2 runs (16 atoms, 4×4×4 k-mesh): 44 s (1 k-point for the optics, 73 empty bands) and 28 min (101 empty bands, k·p interpolation between the k-points) on 4 vCPUs (Intel Xeon).", "Together these used 2.1 vCPU-hours."]}}